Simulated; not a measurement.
{"formula": "NiRhP", "space_group": "P4/nmm", "property": "dilute substitutional solute", "of": {"solute": "Mn"}, "method": {"name": "r²SCAN supercell, relaxed in a fixed cell and corrected for its strain", "program": "dft", "known_error": "In pure non-magnetic metals, plain r²SCAN missed 22 measured heats of solution by 0.13 eV on average and up to 0.5, 32 changes of volume by 0.6 Å³ and up to 3.8, with transition metals' the worst, and 18 bindings with a vacancy by 0.07 eV and up to 0.2, and all three heats at saturation were 0.3 to 0.7 eV too high; no compound was checked."}, "notes": ["One atom of Mn took the place of one of Rh or Ni or P in a supercell of 60 atoms that repeats every 9.7 Å, and the atoms were relaxed in the fixed cell. Each of three unlike sites was calculated."], "structure": {"origin_choice": 2, "cell": {"a": 3.491, "c": 5.833}, "sites": [["Ni", "2a", 0.75, 0.25, 0], ["Rh", "2c", 0.25, 0.25, 0.3682], ["P", "2c", 0.25, 0.25, 0.753]], "relaxed_in": "r²SCAN", "starting_structure": "a calculated one from the Materials Project"}, "values": {"replaces": "Rh", "heat_of_solution_from_its_element_eV": -0.28, "chemical_potential_of_the_replaced_atom_for_that_heat_from_its_element_eV": -1.05, "heat_of_solution_at_saturation_eV": 0.56, "change_of_volume_Å3_per_solute_atom": 0.5, "solute_moment_μB": 3.0}, "ground_state": {"method": "r²SCAN", "program": "dft", "energy_above_hull_meV_per_atom": 0, "magnetic_order": "none"}, "notes_on_the_results": {"notes": ["Its heat of solution on Rh is −0.28 eV, counted from antiferromagnetic δ-Mn (space group Im-3m, lower in r²SCAN than its usual form), so dissolving it gives off heat. That is for the growth of the host that favours the solute most, with a chemical potential, counted from the element at 0 K, of −1.05 eV for Rh, in equilibrium with solid Ni₂P from Alexandria and solid RhP₂ from the Materials Project. The heat would be 0.16 eV on Ni and 0.92 eV on P, in the growth that favours each. So those differences needn't be site preferences. The Mn prefers the site of Rh to that of Ni by 0.49 eV where the host is grown poorest in Rh, and the site of Rh to that of Ni by 0.34 eV where it is poorest in Ni or P. At saturation the heat on Rh is 0.56 eV, with chemical potentials, counted from the elements at 0 K, of −0.47 eV for Mn and −0.67 eV for Rh, in equilibrium with solid MnNiP from the Materials Project. The higher the heat at saturation, the less dissolves.", "With the Mn on Rh, relaxing moves the nearest atoms: 5 P by 0.01 Å outwards on average. The Mn ends 0.04 Å off the site, and as nearest neighbours has 5 P at 2.26 to 2.58 Å. By the cell's stress and the host's bulk modulus, each atom of Mn would swell the crystal by 0.5 Å³, or 4% of a mean atom's volume. The Mn has a moment of 2.95 μB. A real solute's may fluctuate or be screened, which this calculation can't show, and its size and heat depend on it. The cell has a net moment of 2.38 μB, along the solute's.", "On Ni the Mn would change the volume by +2.7 Å³, has a moment of 2.39 μB, and has 4 P at 2.29 Å and 4 Ni at 2.51 Å. On P it would change the volume by +4.9 Å³, has a moment of 3.83 μB, and has 5 Rh at 2.39 to 2.62 Å and 4 Ni at 2.41 Å.", "No site between the atoms was calculated. Each cell was relaxed again after the Mn had been pushed 0.3 Å off its place, so that no symmetry could hold it. That gained no more than 0.02 eV. A lower form may still have been missed. Zero-point motion and the entropy of vibrations are left out."]}, "run_times": {"this_property": ["Choice of a supercell: 3 s on 16 vCPUs (AMD EPYC).", "r²SCAN single point, 3 runs (6 atoms, 1,920 k-points): 15 to 18 s each on 4 vCPUs (AMD EPYC), summing to 49 s.", "r²SCAN single point, 6 runs (60 atoms, spin-polarised): from 48 s (3×3×3 k-mesh) to 3.4 min (192 k-points) on 16 vCPUs (AMD EPYC), summing to 12 min.", "r²SCAN relaxation in a fixed cell, 12 runs (60 atoms, 3×3×3 k-mesh): from 26 s (4 steps) to 3.4 min (spin-polarised, 6 steps) on 16 vCPUs (AMD EPYC), summing to 16 min.", "Together these used 7.7 vCPU-hours.", "Its runs, timed or not, include those on the perfect crystal, but not any shared ones behind its elements' energies and its competing phases."]}}